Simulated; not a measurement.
{"formula": "Sr2Zn15Al2", "space_group": "R-3m", "property": "electric field gradients and quadrupole couplings", "method": {"name": "r²SCAN", "program": "dft", "known_error": "In our tests on 74 crystals, 83 quadrupole couplings of various elements lay typically 10% from the measured ones, and within 25% four times in five, though small ones can be far off."}, "notes": ["The gradients are for atoms at rest. Vzz is the tensor's principal value of largest size. A coupling is the size of eQVzz/h, for the isotope's tabulated quadrupole moment Q (Stone, IAEA, INDC(NDS)-0833, 2021). A site's number counts its element's sites in the structure's order."], "caution": "Some of these results are doubtful; see the notes after them.", "structure": {"cell": {"a": 9.093, "c": 13.234}, "sites": [["Sr", "6c", 0, 0, 0.3402], ["Zn", "9d", 0.5, 0, 0.5], ["Zn", "18f", 0.2916, 0, 0], ["Zn", "18h", 0.1649, 0.8351, 0.4897], ["Al", "6c", 0, 0, 0.0985]], "relaxed_in": "r²SCAN", "starting_structure": "a calculated one from the Alexandria database"}, "values": {"sites": {"Sr": {"Vzz_1e21_V_per_m2": 0.23, "asymmetry": 0.0, "isotope": "87Sr", "quadrupole_coupling_size_MHz": 1.72, "highest_NQR_line_MHz": 0.287}, "Zn1": {"Vzz_1e21_V_per_m2": -1.29, "asymmetry": 0.69, "isotope": "67Zn", "quadrupole_coupling_size_MHz": 3.8, "highest_NQR_line_MHz": 1.06}, "Zn2": {"Vzz_1e21_V_per_m2": -3.01, "asymmetry": 0.96, "isotope": "67Zn", "quadrupole_coupling_size_MHz": 8.88, "highest_NQR_line_MHz": 2.36}, "Zn3": {"Vzz_1e21_V_per_m2": -0.8, "asymmetry": 0.85, "isotope": "67Zn", "quadrupole_coupling_size_MHz": 2.35, "highest_NQR_line_MHz": 0.638}, "Al": {"Vzz_1e21_V_per_m2": -1.96, "asymmetry": 0.0, "Vzz_axis": "along c (towards a neighbouring Al)", "isotope": "27Al", "quadrupole_coupling_size_MHz": 6.93, "highest_NQR_line_MHz": 2.08}}}, "ground_state": {"method": "r²SCAN", "program": "dft", "energy_above_hull_meV_per_atom": 43, "magnetic_order": "none"}, "notes_on_the_results": {"notes": ["By Löwdin's projections, Al's p orbital along the axis of Vzz holds 1.02 electrons, and the two across it 1.11 each on average. These counts move charge from anions to cations, so they compare only between sites with like neighbours, and to about 0.03 electron. In our tests an imbalance of under 0.2 electron followed the gradient poorly.", "At Sr, Zn1, Zn2 and Zn3, a coarser mesh of k-points may change the gradient by up to a quarter, or by 0.04 × 10²¹ V/m² where it is small.", "Where the asymmetry is near 1, Vzz's sign and axis say little."]}, "run_times": {"this_property": ["r²SCAN single point with electric field gradients, 2 runs (19 atoms): 13 s (400 k-points) and 20 s (720 k-points) on 16 vCPUs (AMD EPYC).", "r²SCAN single point (19 atoms, 7×7×7 k-mesh): 19 s on 16 vCPUs (AMD EPYC).", "Together these used 14 vCPU-minutes."]}}